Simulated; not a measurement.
{"formula": "KZn4P3", "space_group": "R-3m", "property": "lattice thermal conductivity", "of": {"temperature_K": 300}, "method": {"name": "harmonic phonons by finite displacements in r²SCAN", "program": "Our DFT code for the forces and phonopy 4.13 for the interpolation, with our own scripts for the force constants and sums", "known_error": "In our tests of r²SCAN, 11 of 136 crystals with a measured structure had an imaginary mode, and in 7 crystals whose lowest mode was at 20i to 73i cm⁻¹, VASP's lay within 9 cm⁻¹ of it."}, "notes": ["Wavevectors q are in the reciprocal axes of the conventional cell."], "caution": "Some of these results are doubtful; see the notes after them.", "values": {"conductivity_W_per_m_K": null}, "structure": {"cell": {"a": 4.015, "c": 34.23}, "sites": [["K", "3a", 0, 0, 0], ["Zn", "6c", 0, 0, 0.1964], ["Zn", "6c", 0, 0, 0.4134], ["P", "3b", 0, 0, 0.5], ["P", "6c", 0, 0, 0.265]], "relaxed_in": "r²SCAN", "starting_structure": "a measured one from the Crystallography Open Database"}, "ground_state": {"method": "r²SCAN", "program": "our DFT code", "energy_above_hull_meV_per_atom": 0, "magnetic_order": "none"}, "notes_on_the_results": {"notes": ["No conductivity was calculated, since the Boltzmann equation needs every phonon to be real.", "There are imaginary modes at 1 of the 5 wavevectors that were calculated. The lowest calculated mode is 16i cm⁻¹ at q = (1/3, 1/3, 0). It has 93% of its kinetic energy on Zn. Zn moves furthest. So the crystal would probably distort at 0 K, unless zero-point motion prevents it. Heat can make such a structure stable, which harmonic phonons can't show.", "The remaining notes are on the crystal's structure and ground state.", "Learned potentials relaxed some other structures of this formula and put them higher, and DFT didn't calculate them, so one may still be lower.", "At its size, the gap in r²SCAN is typically 20 to 40% too narrow, by our tests, and can be under half the real one."]}, "run_times": {"this_property": ["Our DFT code, r²SCAN single point (8 atoms, 400 k-points): 16 s on 4 vCPUs (AMD EPYC).", "Our DFT code, r²SCAN single point, 48 runs: from 15 s (8 atoms, 400 k-points) to 41 s (24 atoms, 120 k-points) on 16 vCPUs (AMD EPYC), summing to 21 min.", "Our DFT code, r²SCAN DFPT permittivity and Born charges with their ground state (8 atoms, 169 k-points, 512-point k-mesh for the density and further k-points of its own for the field's response): 44 s on 16 vCPUs (AMD EPYC).", "phonopy, phonon spectrum and thermal properties from given force constants (8 atoms): 3 s on 4 vCPUs (AMD EPYC).", "phonopy, phonon density of states from given force constants (8 atoms): 2 s on 4 vCPUs (AMD EPYC).", "Together these used 5.7 vCPU-hours."]}}